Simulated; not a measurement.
{"formula": "Zn2NBr", "space_group": "Pna2_1", "property": "spin–orbit splittings at the band edges", "method": {"name": "r²SCAN with spin–orbit coupling", "program": "dft", "known_error": "In our tests on 11 semiconductors with no atom heavier than tellurium, r²SCAN's split-off energies were typically 5% under the measured ones (in Carrier and Wei, arXiv:cond-mat/0403409), while its gaps are usually too narrow, and its spin splittings have had only one test against measurement (Sakano et al., arXiv:1205.3005)."}, "notes": ["The bands, and so the gap, were made self-consistent with spin–orbit coupling, with no atom moved.", "The remaining notes are on the crystal's structure and ground state.", "The gap in r²SCAN is typically 20 to 30% too narrow, by our tests."], "caution": "Some of these results are doubtful; see the notes after them.", "structure": {"cell": {"a": 6.207, "b": 7.639, "c": 6.087}, "sites": [["Zn", "4a", 0.0076, 0.0118, 0], ["Zn", "4a", 0.1252, 0.6789, 0.2236], ["N", "4a", 0.0726, 0.1275, 0.7384], ["Br", "4a", 0.0845, 0.6156, 0.7423]], "relaxed_in": "r²SCAN", "starting_structure": "a calculated one from the Materials Project"}, "values": {"r²SCAN_gap_without_the_coupling_eV": 2.54, "r²SCAN_gap_with_the_coupling_eV": 2.51, "valence_top_at": "Γ", "conduction_bottom_at": "Γ", "valence_spin_splitting_meV": 0, "valence_spin_splitting_coefficient_α_eV_Å": "under 0.05", "conduction_spin_splitting_meV": 0, "conduction_spin_splitting_coefficient_α_eV_Å": "under 0.05"}, "measured": ["Measured: band gap 3.28 eV."], "ground_state": {"method": "r²SCAN", "program": "dft", "energy_above_hull_meV_per_atom": 0, "magnetic_order": "none"}, "notes_on_the_results": {"notes": ["Without the coupling, the valence edge at Γ has three levels within 57 meV. With it, the second pair of levels there lies 49 meV lower than the first, and the third 102 meV lower. The closest fit to one threefold level has a split-off energy of 67 meV. That doesn't count as a value, since without the coupling another level lies only 146 meV beyond them, and may be among those pairs.", "Without the coupling, the conduction edge isn't a threefold level that lies clear of the other bands, so it gets no split-off energy.", "Spins at the valence edge: the band's two branches lie within 1 meV of each other. Near Γ they have no splitting that is linear in k, or one with a coefficient under 0.05 eV Å. The fit gives about 0.038, which is too small to be resolved here.", "Spins at the conduction edge: the band's two branches lie within 1 meV of each other. Near Γ they have no splitting that is linear in k, or one with a coefficient under 0.05 eV Å."]}, "run_times": {"this_property": ["r²SCAN+SOC single point with band energies (16 atoms, 36 k-points, with a search for the band edges over many further k-points): 66 s on 16 vCPUs (AMD EPYC)."]}}